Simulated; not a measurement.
{"formula": "VCuGaAl", "space_group": "Pmmm", "property": "plasma frequency and Fermi velocity", "method": {"name": "r²SCAN", "program": "The DFT code and BoltzTraP2 26.3.1", "known_error": "In our tests on 28 metals, its plasma frequencies missed the measured ones by 13% in the median and were mostly too high, most of all in the magnets Fe and FeSn, at 1.7 and 2.6 times the measured."}, "notes": ["BoltzTraP2 interpolated the bands from 595 irreducible k-points. The sums over the Fermi surface are at 300 K, without spin–orbit coupling. The plasma frequency is Drude's, unscreened. All electrons are taken to have one mean free path λ, which isn't calculated. Correlations that make electrons heavier are left out."], "structure": {"cell": {"a": 3.615, "b": 3.812, "c": 3.872}, "sites": [["V", "1a", 0, 0, 0], ["Cu", "1g", 0, 0.5, 0.5], ["Ga", "1f", 0.5, 0.5, 0], ["Al", "1d", 0.5, 0, 0.5]], "relaxed_in": "r²SCAN", "starting_structure": "a calculated one from the Alexandria database"}, "values": {"plasma_frequency_eV": 4.15, "rms_fermi_velocity_1e5_m_per_s": 5.63, "resistivity_times_mean_free_path_1e-16_ohm_m2": 18.0, "lowest_plasma_frequency_eV": 4.1, "highest_plasma_frequency_eV": 4.24, "resistivity_times_mean_free_path_along_best_axis_1e-16_ohm_m2": 17.0, "resistivity_times_mean_free_path_along_worst_axis_1e-16_ohm_m2": 19.2}, "ground_state": {"method": "r²SCAN", "program": "dft", "energy_above_hull_meV_per_atom": 25, "magnetic_order": "none"}, "notes_on_the_results": {"notes": ["The plasma frequency is 4.24 eV along a, 4.12 along b and 4.10 along c, with a root mean square of 4.15. On their own k-mesh, these sums have 0.28 states per eV and atom at the Fermi level.", "The resistivity times λ is 17.0 × 10⁻¹⁶ Ω m² along b, 18.1 along a and 19.2 along c, with a harmonic mean of 18.0."]}, "run_times": {"this_property": ["r²SCAN single point with band energies, 3 runs (4 atoms, 784 k-points): from 9 s (bands at 244 k-points) to 15 s (bands at 320 k-points) on 4 vCPUs (AMD EPYC), summing to 36 s.", "BoltzTraP2, band interpolation and Boltzmann transport, 2 runs (4 atoms): 10 s (3 bands, 244 irreducible k-points) and 12 s (4 bands, 595 irreducible k-points) on 4 vCPUs (AMD EPYC).", "Together these used 3.9 vCPU-minutes."]}}